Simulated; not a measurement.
{"formula": "Cs4CmO5", "space_group": "I4", "property": "magnetic ground state among collinear orders", "method": {"name": "r²SCAN", "program": "dft", "known_error": "On compounds of Ce, Yb and the actinides in our tests, it told rightly whether a magnet has a net moment or is an antiferromagnet in 29 of 41, and gave moments to 30 of 43 that have no magnetic order."}, "notes": ["The moments are spins alone, and a site's is that within a sphere whose radius is about 0.4 of its atom's shortest bond.", "A label such as O1 counts that element's sites, in the structure's order.", "The values with spin–orbit coupling rest on a further run, with no atom moved and the spins started along c. All the others leave it out.", "The polarisation is averaged over about 0.1 eV.", "Nearly all the compounds of Cm from which the hull is built are copies of like elements' compounds, so a missing competing phase is likelier than usual.", "A partly filled 5f shell has several states in r²SCAN, and a calculation can end in one that is up to 0.1 eV per atom above the lowest, with another gap and another ranking of the magnetic orders.", "The moments on curium are the spins alone, without the orbital moment, which opposes the spin and is usually as large or larger. The real moments on curium, and their order, may be quite different, or they may vanish.", "r²SCAN can give a metal moments that are too large, or that the real one lacks, and can choose the wrong order."], "caution": "Some of these results are doubtful; see the notes after them.", "structure": {"cell": {"a": 9.001, "c": 6.015}, "sites": [["Cs", "8c", 0.0972, 0.2995, 0], ["Cm", "2a", 0, 0, 0.4788], ["O", "2a", 0, 0, 0.1228], ["O", "8c", 0.0736, 0.2138, 0.5025]], "relaxed_in": "r²SCAN", "starting_structure": "a guess, made by putting other elements into another crystal's structure, with its cell estimated from like compounds, by learned potentials and a fit to DFT's volumes"}, "values": {"magnetic_order": "ferromagnetic", "kind_of_order_is_decided_in_this_method": false, "net_moment_μB_per_formula_unit": 4.0, "magnetisation_T": 0.19, "site_moments_μB": {"Cm": 4.69, "O1": -0.35, "O2": [-0.22, -0.26]}, "spin_polarisation_at_fermi_level_percent": 100, "whole_band_gap_of_the_insulating_spin_eV": 3.34, "with_spin_orbit": {"sizes_of_spin_moments_μB": {"Cm": 4.34, "O": 0.23}, "net_spin_moment_μB_per_formula_unit": 3.83}, "without_it_on_the_same_k_points": {"sizes_of_spin_moments_μB": {"Cm": 4.69, "O": {"from": 0.22, "to": 0.36}}, "net_spin_moment_μB_per_formula_unit": 4.0}, "list_of_orders": [{"order": "parallel spins", "energy_meV_per_magnetic_atom": 0}, {"order": "spins opposed in none of the Cm–Cm pairs at 6.02 Å, none at 7.00 Å and all at 7.08 Å", "energy_meV_per_magnetic_atom": 1.9}, {"order": "spins opposed in all of the Cm–Cm pairs at 6.02 Å, half at 7.00 Å and half at 7.08 Å", "energy_meV_per_magnetic_atom": 7.4}, {"order": "spins opposed in none of the Cm–Cm pairs at 6.02 Å, all at 7.00 Å and none at 7.08 Å", "energy_meV_per_magnetic_atom": 13.1}]}, "ground_state": {"method": "r²SCAN", "program": "dft", "energy_above_hull_meV_per_atom": 17}, "notes_on_the_results": {"notes": ["By their coarse meshes of k-points, the list's energies can be several meV off.", "The magnetic order is undecided, since the lowest states are too close to rank with confidence. One of them has opposed spins and no net moment, and the values are for another.", "This is the lowest state found from 12 collinear starts. The list's distances and energies, per Cm, are from rougher runs with fewer k-points, on one structure close to the final one. With the two compared states relaxed and with the full k-points, the best other state lies 1.9 meV per Cm higher. The list leaves out further states, from +13.5 up.", "Parallel spins gain 16.8 meV per Cm on leaving the crystal's symmetry, under which the electrons share a degenerate level's orbitals equally. That comes from filling some of those orbitals rather than others, together with the distortion, and mostly from the filling if the atoms hardly move.", "Spin–orbit coupling, which the search of orders leaves out, splits an f shell's levels by itself, so the real crystal may gain nothing by distorting.", "A distortion to a lower symmetry strains the crystal by up to 1.0% and shifts atoms by up to 0.03 Å, which is averaged out in the structure that is given.", "It is a half-metal, with its gap in the minority spin. r²SCAN puts the filled 5f levels of curium too high and the empty ones too low, which can close a gap, and then makes its magnetic order and spin polarisation unreliable. Such salts are usually insulators, so the real crystal may well have a gap.", "Spin–orbit coupling takes the ground state's density of states at the Fermi level from 0.61 to 0.81 per eV per atom. So large a change may come from a sharp peak, and is then unreliable."]}}